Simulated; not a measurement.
{"formula": "CeIr2Si2", "space_group": "I4/mmm", "property": "electric field gradients and quadrupole couplings", "method": {"name": "r²SCAN", "program": "dft", "known_error": "These runs use the DFT code's usual PAW data, as the ground state did."}, "notes": ["The gradients are for atoms at rest. Vzz is the tensor's principal value of largest size. A coupling is the size of eQVzz/h, for the isotope's tabulated quadrupole moment Q (Stone, IAEA, INDC(NDS)-0833, 2021).", "Spin–orbit coupling is left out, which can move the gradients at and beside Ce and Ir. In our tests it moved some heavy elements' by next to nothing, and Bi's in Bi₂Se₃ by over half.", "The remaining notes are on the crystal's structure and ground state.", "r²SCAN leaves the 4f electron of trivalent Ce at the Fermi level, which can make an insulator a metal. A partly filled 4f shell has several states in r²SCAN, and a calculation can end in one that is up to 0.1 eV per atom above the lowest.", "r²SCAN can give a metal moments that are too large, or that the real one lacks, and can choose the wrong order."], "caution": "Some of these results are doubtful; see the notes after them.", "values": {"sites": {"Ce": {"Vzz_1e21_V_per_m2": null}, "Ir": {"Vzz_1e21_V_per_m2": -7.17, "asymmetry": 0.03, "Vzz_axis": "along c", "isotope": "191Ir", "quadrupole_coupling_size_MHz": 141, "highest_NQR_line_MHz": 70.8}, "Si": {"Vzz_1e21_V_per_m2": 1.29, "asymmetry": 0.01}}}, "structure": {"cell": {"a": 4.098, "c": 10.125}, "sites": [["Ce", "2a", 0, 0, 0], ["Ir", "4d", 0, 0.5, 0.25], ["Si", "4e", 0, 0, 0.3753]], "relaxed_in": "r²SCAN", "starting_structure": "a measured one from the Crystallography Open Database"}, "ground_state": {"method": "r²SCAN", "program": "dft", "energy_above_hull_meV_per_atom": 0, "magnetic_order": "antiferromagnetic"}, "notes_on_the_results": {"notes": ["In 10²¹ V/m², Vzz comes out as −7.26 (asymmetry 0.12) at Ce. That isn't given as a value, since the f shell may be partly filled, and this calculation can't be relied on for which of its orbitals are filled.", "Among the atoms of Ir, Vzz lies along 2 different directions.", "By Löwdin's projections in the DFT code, Ir's d orbitals hold 8.04 electrons, and dxy + dx²−y² − (dxz + dyz)/2 − dz² is −0.12, with z along the axis of Vzz. These counts move charge from anions to cations, so they compare only between sites with like neighbours, and to about 0.03 electron. A positive imbalance makes Vzz more positive, but uneven p orbitals, which aren't counted, often outweigh it.", "The gradient at Ir is less sure than the known error says.", "At Si, a coarser mesh of k-points may change the gradient by up to a quarter, or by 0.04 × 10²¹ V/m² where it is small.", "The gradients are those of the magnetic state, whose order, uneven filling of the orbitals or slight distortion can give a site a gradient or an asymmetry that the structure's symmetry forbids. Where it makes a site's atoms differ, the largest is given. Vzz runs from −7.17 to −6.81 at Ir. An NQR line leaves out the hyperfine field of that order, which would split it."]}, "run_times": {"this_property": ["r²SCAN single point with electric field gradients (20 atoms, 616 k-points, spin-polarised): 7.4 min on 16 vCPUs (Intel Xeon).", "r²SCAN single point with electric field gradients on a coarser k-mesh as a check (20 atoms, 288 k-points, spin-polarised): 4.6 min on 16 vCPUs (Intel Xeon).", "r²SCAN single point (20 atoms, 432 k-points, spin-polarised): 5.9 min on 16 vCPUs (AMD EPYC).", "Together these used 4.8 vCPU-hours."]}}